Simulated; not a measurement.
{"formula": "BaF2", "space_group": "Fm-3m", "property": "point defect", "of": {"defect": "O on F's site"}, "method": {"name": "HSE06 supercell at one k-point, with the atoms held where r²SCAN left them after a search in PBEsol, and corrected for its size", "program": "VASP 6.6.1, with our DFT code for the band gap and the permittivities, and pydefect 0.10.1 for the correction", "known_error": "Only two deep acceptors' levels were checked, which were 0.06 and 0.13 eV deeper than measured."}, "notes": ["The remaining notes are on the crystal's structure and ground state.", "The gap of a halide in r²SCAN is typically 25 to 35% too narrow, by our tests."], "caution": "Some of these results are doubtful; see the notes after them.", "values": {"stable_charges": null, "transition_levels": null}, "structure": {"cell": {"a": 6.194}, "sites": [["Ba", "4a", 0, 0, 0], ["F", "8c", 0.25, 0.25, 0.25]], "relaxed_in": "r²SCAN", "starting_structure": "a measured one from the Crystallography Open Database"}, "ground_state": {"method": "r²SCAN", "program": "our DFT code", "energy_above_hull_meV_per_atom": 0, "magnetic_order": "none"}, "notes_on_the_results": {"notes": ["Charges from +3 to −1 were calculated, in a supercell of 48 atoms whose images lie 10.7 Å apart. There, at one mean-value k-point, away from Γ, VASP relaxed 21 defect structures with PBEsol, and then, with r²SCAN, the best at each charge that the defect held. A relaxation stops, often at its first step in the second functional, once it is predicted to gain under 4 meV more in the first or 8 meV in the second, and that gain is counted. One that runs out of steps may have up to 50 meV left. The size correction (after Kumagai and Oba) uses a static permittivity of 7.7.", "VASP then ran HSE06 on five of the defect's structures and on the perfect cell, with the atoms held. Those are the states that were stable in r²SCAN or might become so, and the hybrid hasn't tested any other charge. The valence-band top is the perfect cell's highest level, moved by r²SCAN's step from its k-point to the true top, and the gap of 8.8 eV is HSE06's by our DFT code.", "Its levels in HSE06 aren't settled, since not every run finished soundly.", "Counting from the valence-band top, the study from r²SCAN's energies, in the same gap, has (+3/+2) at 0.54 eV; (+2/+1) at 0.75 eV; (+1/0) at 1.91 eV; (0/−1) at 4.46 eV.", "These further numbers aren't settled. By HSE06's own states, at +2, +1, 0 and −1, (+2/+1) lies 0.66 eV above the valence-band top, (+1/0) lies 1.92 eV above the valence-band top and (0/−1) lies 4.21 eV below the conduction-band bottom."]}, "run_times": {"this_property": ["Our DFT code, r²SCAN single point (3 atoms, 6×6×6 k-mesh): 4 s on 4 vCPUs (AMD EPYC).", "Our DFT code, HSE06 single point with band energies (3 atoms, 5×5×5 k-mesh, bands at 2 k-points): 8 s on 16 vCPUs (AMD EPYC).", "Our DFT code, r²SCAN single point with band energies (3 atoms, 7×7×7 k-mesh, bands at 4 k-points): 4 s on 4 vCPUs (AMD EPYC).", "Our DFT code, r²SCAN DFPT Γ-point phonons, permittivity and Born charges with their ground state (3 atoms, 6×6×6 k-mesh, further k-points of its own for the field's response): 9 s on 4 vCPUs (AMD EPYC).", "pydefect, finite-size charge corrections, 26 runs: 2 to 4 s each on 4 vCPUs, summing to 62 s.", "Its runs, timed or not, include those on the perfect crystal, and the semilocal search for the defect's structures."]}}